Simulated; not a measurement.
{"formula": "Cs2CuCdBr6", "space_group": "I4/mmm", "property": "Bader charges", "method": {"name": "r²SCAN+U+rVV10 (U = 3 eV on Cu), with Bader's analysis of the density", "program": "our DFT code", "known_error": "In our tests on over 100 crystals, our DFT code's and VASP's mean charges of an element differed by 0.01 e in the median, and by about 0.3 e at most, in perchlorates, where our DFT code's match a calculation with all the electrons."}, "notes": ["A Bader charge is not an oxidation state: in a salt it's usually smaller, and in an alloy it also counts how the atoms share the space.", "Our own script averages the atoms' charges, and gives any maximum of the density on a bond between two like atoms of a non-metal or metalloid to those atoms.", "The remaining notes are on the crystal's structure and ground state.", "In our tests on five chlorides and bromides, the gap in r²SCAN with a U was up to 1.5 eV too narrow.", "r²SCAN+U+rVV10 can choose the wrong magnetic order, or give one to a crystal that really has none."], "values": {"mean_charges_e": {"Cs": 0.86, "Cu": 0.82, "Cd": 1.06, "Br": -0.6}, "mean_basin_volumes_Å3": {"Cs": 37.4, "Cu": 12.2, "Cd": 17.1, "Br": 35.1}}, "structure": {"cell": {"a": 7.518, "c": 11.133}, "sites": [["Cs", "4d", 0, 0.5, 0.25], ["Cu", "2a", 0, 0, 0], ["Cd", "2b", 0, 0, 0.5], ["Br", "4e", 0, 0, 0.268], ["Br", "8h", 0.2305, 0.2305, 0]], "relaxed_in": "r²SCAN+U+rVV10 (U = 3 eV on Cu)", "starting_structure": "a calculated one from the Alexandria database"}, "ground_state": {"method": "r²SCAN+U+rVV10", "program": "our DFT code", "energy_above_hull_meV_per_atom": 23, "magnetic_order": "antiferromagnetic"}, "run_times": {"this_property": ["Our DFT code, r²SCAN+U+rVV10 single point with Bader charges (20 atoms, 64 k-points, spin-polarised): 38 s on 16 vCPUs (Intel Xeon)."]}}